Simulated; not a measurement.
{"material": "Si/Si₀.₈₇₅Ge₀.₁₂₅ on Si₀.₂₅Ge₀.₇₅(001)", "family": "junctions of silicon, germanium and tin", "design": {"substrate": "Si0.25Ge0.75", "face": "001", "first": "Si", "second": "Si0.875Ge0.125"}, "junction": "Si/Si₀.₈₇₅Ge₀.₁₂₅ on Si₀.₂₅Ge₀.₇₅(001)", "substrate": "Si0.25Ge0.75", "face": "001", "method": "VASP. Each layer is strained to the substrate's lattice and relaxed in r²SCAN+rVV10. Its band edges are HSE06's, plus the shift that spin–orbit coupling gives the valence edge in r²SCAN. A superlattice of the two, relaxed in r²SCAN, lines them up. An alloy's conduction edge is the centre of its lowest unfolded valley. Its valence edge comes from the centre of its cell's three top levels, split again by the standard three-band formula, with its parents' calculated splitting under this strain and the cell's own strength of spin–orbit coupling.", "check_against_measurements": {"summary": "Against 19 measured junctions on (001), the barrier for holes missed by 0.10 eV on average, which passed narrowly. Most were measured by only one laboratory each, 17 have pure silicon as one side, and only three differ in tin, by up to 10%. The four barriers for electrons all join silicon to alloys with at most 35% germanium, so those in germanium-rich or tin alloys are unchecked, as are junctions of germanium with its tin alloys, the (110) face and the gaps.", "properties": {"barrier for holes": {"bar": "met", "least_change_taken_as_resolved": "0.2 eV"}, "barrier for electrons": {"bar": "missed, with only four measured junctions against the six needed, though those were 0.05 eV off on average", "least_change_taken_as_resolved": "0.2 eV"}}}, "limits": "The atoms are at rest and the interfaces abrupt. Each layer is taken as coherent and uniform, whether or not it could be grown so. This method's gaps are mostly too small, by up to about 0.3 eV in cubic III–V compounds, 0.5 in cubic II–VI ones and 0.9 in ZnO, so it can close a narrow gap that is really open. Against the centre of the top levels in cells of 256 atoms, in r²SCAN without spin–orbit coupling, an alloy's valence edge was mostly within 0.04 eV, but up to 0.12 too low in alloys of very unlike anions, whose highest, partly localised level lay up to 0.18 above it. The small cell also mixes the valleys, so the conduction edge can lie 0.3 eV above the cell's lowest level, and is then uncertain by about 0.1.", "definition": "A barrier is the step in energy that a carrier meets in passing from the first layer into the second, as the mean of the superlattice's two interfaces. For electrons it is the second layer's conduction edge less the first's, and for holes the first layer's valence edge less the second's.", "barriers_eV": {"HSE06": {"electrons": 0.097, "holes": -0.06}, "HSE06 with spin–orbit coupling": {"electrons": 0.097, "holes": -0.063}}, "alignment_as_calculated": "of type II, with electrons in the first layer and holes in the second, whose edges lie 0.56 eV apart, though its smaller barrier is near enough to zero for the method's error to change the type", "first_layer": {"material": "Si", "cell": "four atoms", "unstrained_a_by_Vegards_law_A": 5.432, "mean_strain_in_plane_percent": 3.02, "strain_along_growth_axis_percent": -2.31, "mean_tensile_stress_in_plane_GPa": 5.1, "mean_bond_lengths_A": {"Si–Si": 2.382}, "band_gap_eV": {"HSE06": 0.628, "HSE06 with spin–orbit coupling": 0.627}, "HSE06_valleys_above_conduction_edge_eV": {"Δ": [0.49, 0.49, -0.0], "X": [0.63, 0.63, 0.2], "L": [1.12, 1.12, 1.12, 1.12], "Γ": [2.3]}, "r2SCAN_splitting_of_top_two_valence_bands_eV": 0.356, "structure_before_relaxing": {"cell_A": [[3.957, 0.0, 0.0], [0.0, 3.957, 0.0], [0.0, 0.0, 5.282]], "symbols": ["Si", "Si", "Si", "Si"], "positions_A": [[0.0, 0.0, 0.66], [1.978, 0.0, 1.981], [1.978, 1.978, 3.301], [0.0, 1.978, 4.622]]}, "structure_after_relaxing": {"cell_A": [[3.957, 0.0, 0.0], [0.0, 3.957, 0.0], [0.0, 0.0, 5.306]], "symbols": ["Si", "Si", "Si", "Si"], "positions_A": [[-0.0, 0.0, 0.663], [1.978, -0.0, 1.99], [1.978, 1.978, 3.316], [0.0, 1.978, 4.643]]}}, "second_layer": {"material": "Si0.875Ge0.125", "cell": "one special quasirandom structure of 32 atoms", "unstrained_a_by_Vegards_law_A": 5.459, "mean_strain_in_plane_percent": 2.51, "strain_along_growth_axis_percent": -2.05, "mean_tensile_stress_in_plane_GPa": 4.3, "mean_bond_lengths_A": {"Ge–Ge": 2.453, "Si–Ge": 2.413, "Si–Si": 2.379}, "band_gap_eV": {"HSE06": 0.666, "HSE06 with spin–orbit coupling": 0.662}, "HSE06_valleys_above_conduction_edge_eV": {"Δ": [0.41, 0.42, 0.0], "X": [0.51, 0.52, 0.15], "L": [0.98, 0.97, 0.98, 0.97], "Γ": [2.25]}, "splitting_of_top_two_valence_bands_from_its_parents_under_this_strain_eV": 0.295, "small_cells_own_highest_level_above_the_valence_edge_eV": 0.001, "structure_before_relaxing": {"cell_A": [[7.914, 0.0, 0.0], [0.0, 7.914, 0.0], [0.0, 0.0, 10.667]], "symbols": ["Si", "Si", "Si", "Si", "Si", "Si", "Si", "Si", "Si", "Si", "Si", "Si", "Si", "Si", "Si", "Si", "Si", "Si", "Si", "Ge", "Si", "Ge", "Si", "Ge", "Si", "Si", "Si", "Si", "Si", "Si", "Ge", "Si"], "positions_A": [[0.0, 0.0, 0.667], [1.978, 0.0, 2.0], [1.978, 1.978, 3.333], [0.0, 1.978, 4.667], [0.0, 0.0, 6.0], [1.978, 0.0, 7.333], [1.978, 1.978, 8.667], [0.0, 1.978, 10.0], [0.0, 3.957, 0.667], [1.978, 3.957, 2.0], [1.978, 5.935, 3.333], [0.0, 5.935, 4.667], [0.0, 3.957, 6.0], [1.978, 3.957, 7.333], [1.978, 5.935, 8.667], [0.0, 5.935, 10.0], [3.957, 0.0, 0.667], [5.935, 0.0, 2.0], [5.935, 1.978, 3.333], [3.957, 1.978, 4.667], [3.957, 0.0, 6.0], [5.935, 0.0, 7.333], [5.935, 1.978, 8.667], [3.957, 1.978, 10.0], [3.957, 3.957, 0.667], [5.935, 3.957, 2.0], [5.935, 5.935, 3.333], [3.957, 5.935, 4.667], [3.957, 3.957, 6.0], [5.935, 3.957, 7.333], [5.935, 5.935, 8.667], [3.957, 5.935, 10.0]]}, "structure_after_relaxing": {"cell_A": [[7.914, 0.0, 0.0], [0.0, 7.914, 0.0], [0.0, 0.0, 10.694]], "symbols": ["Si", "Si", "Si", "Si", "Si", "Si", "Si", "Si", "Si", "Si", "Si", "Si", "Si", "Si", "Si", "Si", "Si", "Si", "Si", "Ge", "Si", "Ge", "Si", "Ge", "Si", "Si", "Si", "Si", "Si", "Si", "Ge", "Si"], "positions_A": [[0.004, -0.0, 0.667], [1.971, -0.004, 2.01], [1.954, 1.982, 3.316], [0.007, 1.981, 4.666], [0.029, -0.001, 5.984], [1.971, -0.007, 7.352], [1.954, 1.979, 8.668], [0.004, 1.983, 10.028], [0.008, 3.958, 0.673], [1.971, 3.961, 2.011], [1.974, 5.932, 3.343], [0.004, 5.932, 4.674], [0.004, 3.957, 6.005], [1.971, 3.963, 7.353], [1.974, 5.935, 8.695], [0.029, 5.932, 10.051], [3.953, -0.02, 0.693], [5.943, -0.008, 2.005], [5.96, 1.978, 3.321], [3.949, 1.982, 4.668], [3.929, -0.021, 6.011], [5.943, 0.019, 7.331], [5.96, 2.004, 8.688], [3.953, 1.983, 10.03], [3.949, 3.978, 0.7], [5.943, 3.964, 2.006], [5.94, 5.936, 3.348], [3.953, 5.932, 4.676], [3.953, 3.977, 6.032], [5.943, 3.94, 7.333], [5.939, 5.909, 8.718], [3.928, 5.932, 10.053]]}}, "superlattice_before_relaxing": {"cell_A": [[7.914, 0.0, 0.0], [0.0, 7.914, 0.0], [0.0, 0.0, 31.96]], "symbols": ["Si", "Si", "Si", "Si", "Si", "Si", "Si", "Si", "Si", "Si", "Si", "Si", "Si", "Si", "Si", "Si", "Si", "Si", "Si", "Si", "Si", "Si", "Si", "Si", "Si", "Si", "Si", "Si", "Si", "Si", "Si", "Si", "Si", "Si", "Si", "Si", "Si", "Si", "Si", "Si", "Si", "Si", "Si", "Si", "Si", "Si", "Si", "Si", "Si", "Si", "Si", "Si", "Si", "Si", "Si", "Si", "Si", "Si", "Si", "Si", "Si", "Si", "Si", "Si", "Si", "Si", "Si", "Ge", "Si", "Ge", "Si", "Ge", "Si", "Si", "Si", "Si", "Si", "Si", "Ge", "Si", "Si", "Si", "Si", "Si", "Si", "Si", "Si", "Si", "Si", "Si", "Si", "Ge", "Si", "Si", "Si", "Si"], "positions_A": [[0.0, 0.0, 0.663], [1.978, 0.0, 1.99], [1.978, 1.978, 3.316], [0.0, 1.978, 4.643], [0.0, 0.0, 5.97], [1.978, 0.0, 7.296], [1.978, 1.978, 8.623], [0.0, 1.978, 9.949], [0.0, 0.0, 11.276], [1.978, 0.0, 12.602], [1.978, 1.978, 13.929], [0.0, 1.978, 15.256], [0.0, 3.957, 0.663], [1.978, 3.957, 1.99], [1.978, 5.935, 3.316], [0.0, 5.935, 4.643], [0.0, 3.957, 5.97], [1.978, 3.957, 7.296], [1.978, 5.935, 8.623], [0.0, 5.935, 9.949], [0.0, 3.957, 11.276], [1.978, 3.957, 12.602], [1.978, 5.935, 13.929], [0.0, 5.935, 15.256], [3.957, 0.0, 0.663], [5.935, 0.0, 1.99], [5.935, 1.978, 3.316], [3.957, 1.978, 4.643], [3.957, 0.0, 5.97], [5.935, 0.0, 7.296], [5.935, 1.978, 8.623], [3.957, 1.978, 9.949], [3.957, 0.0, 11.276], [5.935, 0.0, 12.602], [5.935, 1.978, 13.929], [3.957, 1.978, 15.256], [3.957, 3.957, 0.663], [5.935, 3.957, 1.99], [5.935, 5.935, 3.316], [3.957, 5.935, 4.643], [3.957, 3.957, 5.97], [5.935, 3.957, 7.296], [5.935, 5.935, 8.623], [3.957, 5.935, 9.949], [3.957, 3.957, 11.276], [5.935, 3.957, 12.602], [5.935, 5.935, 13.929], [3.957, 5.935, 15.256], [0.004, 7.913, 16.586], [1.971, 7.91, 17.929], [1.954, 1.982, 19.235], [0.007, 1.981, 20.585], [0.029, 7.913, 21.903], [1.971, 7.907, 23.271], [1.954, 1.979, 24.586], [0.004, 1.983, 25.947], [0.008, 3.958, 16.592], [1.971, 3.961, 17.93], [1.974, 5.932, 19.262], [0.004, 5.932, 20.593], [0.004, 3.957, 21.924], [1.971, 3.963, 23.272], [1.974, 5.935, 24.614], [0.029, 5.932, 25.97], [3.953, 7.894, 16.612], [5.943, 7.906, 17.923], [5.96, 1.978, 19.24], [3.949, 1.982, 20.587], [3.929, 7.893, 21.93], [5.943, 0.019, 23.249], [5.96, 2.004, 24.606], [3.953, 1.983, 25.949], [3.949, 3.978, 16.619], [5.943, 3.964, 17.924], [5.94, 5.936, 19.267], [3.953, 5.932, 20.595], [3.953, 3.977, 21.951], [5.943, 3.94, 23.252], [5.939, 5.909, 24.636], [3.928, 5.932, 25.972], [0.004, 7.913, 27.28], [1.971, 7.91, 28.623], [1.954, 1.982, 29.929], [0.007, 1.981, 31.279], [0.008, 3.958, 27.286], [1.971, 3.961, 28.624], [1.974, 5.932, 29.956], [0.004, 5.932, 31.287], [3.953, 7.894, 27.307], [5.943, 7.906, 28.618], [5.96, 1.978, 29.934], [3.949, 1.982, 31.281], [3.949, 3.978, 27.313], [5.943, 3.964, 28.619], [5.94, 5.936, 29.961], [3.953, 5.932, 31.289]]}, "superlattice_after_relaxing": {"cell_A": [[7.914, 0.0, 0.0], [0.0, 7.914, 0.0], [0.0, 0.0, 31.96]], "symbols": ["Si", "Si", "Si", "Si", "Si", "Si", "Si", "Si", "Si", "Si", "Si", "Si", "Si", "Si", "Si", "Si", "Si", "Si", "Si", "Si", "Si", "Si", "Si", "Si", "Si", "Si", "Si", "Si", "Si", "Si", "Si", "Si", "Si", "Si", "Si", "Si", "Si", "Si", "Si", "Si", "Si", "Si", "Si", "Si", "Si", "Si", "Si", "Si", "Si", "Si", "Si", "Si", "Si", "Si", "Si", "Si", "Si", "Si", "Si", "Si", "Si", "Si", "Si", "Si", "Si", "Si", "Si", "Ge", "Si", "Ge", "Si", "Ge", "Si", "Si", "Si", "Si", "Si", "Si", "Ge", "Si", "Si", "Si", "Si", "Si", "Si", "Si", "Si", "Si", "Si", "Si", "Si", "Ge", "Si", "Si", "Si", "Si"], "positions_A": [[-0.001, 0.001, 0.658], [1.974, -0.003, 1.991], [1.978, 1.979, 3.315], [0.0, 1.979, 4.644], [0.0, 0.001, 5.973], [1.979, 0.0, 7.299], [1.979, 1.978, 8.627], [0.0, 1.978, 9.954], [0.0, -0.0, 11.282], [1.979, 0.001, 12.609], [1.98, 1.978, 13.939], [-0.001, 1.977, 15.265], [-0.001, 3.957, 0.656], [1.974, 3.96, 1.991], [1.975, 5.935, 3.321], [0.0, 5.935, 4.65], [0.0, 3.955, 5.973], [1.979, 3.957, 7.299], [1.979, 5.935, 8.626], [0.0, 5.935, 9.954], [0.0, 3.957, 11.282], [1.979, 3.956, 12.609], [1.981, 5.935, 13.935], [-0.001, 5.936, 15.254], [3.958, -0.024, 0.677], [5.939, -0.003, 1.992], [5.936, 1.979, 3.315], [3.957, 1.979, 4.643], [3.957, 0.0, 5.971], [5.935, 0.0, 7.299], [5.936, 1.978, 8.627], [3.957, 1.978, 9.953], [3.957, 0.0, 11.28], [5.935, 0.001, 12.608], [5.934, 1.978, 13.938], [3.958, 1.977, 15.266], [3.958, 3.981, 0.675], [5.939, 3.96, 1.992], [5.939, 5.935, 3.322], [3.957, 5.935, 4.644], [3.957, 3.956, 5.971], [5.935, 3.957, 7.299], [5.936, 5.935, 8.626], [3.957, 5.935, 9.954], [3.957, 3.956, 11.281], [5.935, 3.956, 12.609], [5.933, 5.935, 13.934], [3.958, 5.936, 15.266], [-0.001, 7.907, 16.586], [1.975, 7.908, 17.915], [1.954, 1.984, 19.218], [0.01, 1.982, 20.577], [0.03, 7.912, 21.895], [1.971, 7.907, 23.267], [1.954, 1.979, 24.583], [0.005, 1.984, 25.945], [-0.003, 3.963, 16.583], [1.975, 3.963, 17.905], [1.978, 5.93, 19.25], [0.005, 5.931, 20.581], [0.005, 3.958, 21.917], [1.971, 3.964, 23.268], [1.974, 5.935, 24.612], [0.03, 5.932, 25.97], [3.958, 7.911, 16.594], [5.939, 7.909, 17.921], [5.96, 1.978, 19.237], [3.946, 1.982, 20.578], [3.928, 7.894, 21.924], [5.943, 0.019, 23.245], [5.96, 2.004, 24.605], [3.952, 1.984, 25.948], [3.96, 3.959, 16.591], [5.939, 3.961, 17.92], [5.936, 5.935, 19.26], [3.953, 5.931, 20.589], [3.952, 3.977, 21.945], [5.943, 3.939, 23.246], [5.939, 5.909, 24.634], [3.927, 5.932, 25.972], [0.004, 7.915, 27.279], [1.97, 7.912, 28.624], [1.952, 1.977, 29.942], [-0.003, 1.978, 31.285], [0.01, 3.958, 27.288], [1.97, 3.96, 28.635], [1.972, 5.938, 29.964], [-0.001, 5.936, 31.293], [3.952, 7.894, 27.306], [5.943, 7.906, 28.615], [5.96, 1.978, 29.928], [3.959, 1.978, 31.286], [3.947, 3.978, 27.316], [5.943, 3.965, 28.616], [5.942, 5.936, 29.957], [3.958, 5.936, 31.284]]}, "run_times": ["r²SCAN+rVV10 relaxation of a strained layer in VASP, 2 runs (4 to 32 atoms): 34 to 1,034 s each on 16 vCPUs (AMD EPYC).", "r²SCAN and HSE06 levels of a strained layer in VASP, 2 runs (4 to 32 atoms): 13 to 1,000 s each on 16 vCPUs (AMD EPYC).", "r²SCAN levels of a strained layer, without and with spin–orbit coupling, in VASP, 2 runs (4 to 32 atoms): 20 to 281 s each on 16 vCPUs (AMD EPYC, Intel Xeon).", "r²SCAN relaxation of the superlattice in VASP (96 atoms): 278 s on 60 vCPUs (AMD EPYC)."]}